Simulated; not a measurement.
{"formula": "LaSiBi", "space_group": "Cmcm", "property": "electric field gradients and quadrupole couplings", "method": {"name": "r²SCAN+rVV10", "program": "dft", "known_error": "In our tests on 74 crystals, 83 quadrupole couplings of various elements lay typically 10% from the measured ones, and within 25% four times in five, though small ones can be far off."}, "notes": ["The gradients are for atoms at rest. Vzz is the tensor's principal value of largest size. A coupling is the size of eQVzz/h, for the isotope's tabulated quadrupole moment Q (Stone, IAEA, INDC(NDS)-0833, 2021, and for Bi arXiv:2503.19488). The gradients are calculated with harder PAW data than usual, which can change the gradients at elements other than Bi by about a tenth.", "Spin–orbit coupling is left out, which can move the gradients at and beside Bi. In our tests it moved some heavy elements' by next to nothing, and Bi's in Bi₂Se₃ by over half."], "caution": "Some of these results are doubtful; see the notes after them.", "values": {"sites": {"La": {"Vzz_1e21_V_per_m2": 4.7, "asymmetry": 0.06, "isotope": "139La", "quadrupole_coupling_size_MHz": 23.4, "highest_NQR_line_MHz": 5.02}, "Si": {"Vzz_1e21_V_per_m2": -2.39, "asymmetry": 0.73}, "Bi": {"Vzz_1e21_V_per_m2": 76.2, "asymmetry": 0.06, "Vzz_axis": "along b (towards a neighbouring Si)", "isotope": "209Bi", "quadrupole_coupling_size_MHz": 778, "highest_NQR_line_MHz": 130}}}, "structure": {"cell": {"a": 4.372, "b": 17.617, "c": 4.331}, "sites": [["La", "4c", 0, 0.1, 0.25], ["Si", "4c", 0, 0.4697, 0.25], ["Bi", "4c", 0, 0.3181, 0.25]], "relaxed_in": "r²SCAN+rVV10", "starting_structure": "a calculated one from the Alexandria database"}, "ground_state": {"method": "r²SCAN+rVV10", "program": "dft", "energy_above_hull_meV_per_atom": 132, "magnetic_order": "none"}, "notes_on_the_results": {"notes": ["By Löwdin's projections, Bi's p orbital along the axis of Vzz holds 0.90 electrons, and the two across it 1.24 each on average. These counts move charge from anions to cations, so they compare only between sites with like neighbours, and to about 0.03 electron. In our tests such counts followed large changes of a gradient, but not always those of about 10%.", "At La and Si, a coarser mesh of k-points may change the gradient by up to a quarter, or by 0.04 × 10²¹ V/m² where it is small."]}, "run_times": {"this_property": ["r²SCAN+rVV10 single point with electric field gradients, 2 runs (6 atoms, 800 eV cutoff): 29 s (1,152 k-points) and 40 s (2,560 k-points) on 16 vCPUs (AMD EPYC).", "r²SCAN+rVV10 single point (6 atoms, 512 k-points): 26 s on 4 vCPUs (AMD EPYC).", "Together these used 20 vCPU-minutes."]}}